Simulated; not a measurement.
{"formula": "La2Ni8P", "space_group": "Amm2", "property": "magnetic ground state among collinear orders", "method": {"name": "r²SCAN", "program": "dft", "known_error": "On metals of V to Ni other than oxides and halides in our tests, it told rightly whether a magnet has a net moment or is an antiferromagnet in 82 of 96, made strong magnets' net moments 14% too large on average, and gave moments to 13 of 22 that have no magnetic order. Its competing phases and elements may have used any of our builds. Put on one zero, their energies agreed within 0.13 meV per atom in nine of ten, but about one magnetic run in fifty ended in another state."}, "notes": ["The moments are spins alone, and a site's is that within a sphere whose radius is about 0.4 of its atom's shortest bond.", "A label such as Ni3 counts that element's sites, in the structure's order.", "Plain r²SCAN's moments in the antiferromagnetic metals that we tested were about right where the measured ones are large, but 1 to 2 μB too high where those are about 2 μB or less. Plain r²SCAN also gives moments, small or large, to many metals that have no magnetic order."], "caution": "Some of these results are doubtful; see the notes after them.", "structure": {"cell": {"a": 3.942, "b": 16.54, "c": 4.876}, "sites": [["La", "4d", 0, 0.1214, 0], ["Ni", "2a", 0, 0, 0.493], ["Ni", "2b", 0.5, 0, 0.1732], ["Ni", "4d", 0, 0.2079, 0.5012], ["Ni", "4e", 0.5, 0.1181, 0.4987], ["Ni", "4e", 0.5, 0.2497, 0.2496], ["P", "2b", 0.5, 0, 0.7106]], "relaxed_in": "r²SCAN", "starting_structure": "a calculated one, made by putting other elements into a structure from the Materials Project or the Crystallography Open Database and relaxing it with the learned potential PET-OMat"}, "values": {"magnetic_order": "antiferromagnetic", "kind_of_order_is_decided_in_this_method": false, "net_moment_μB_per_formula_unit": 0.0, "site_moments_μB": {"La": [0.03, -0.03], "Ni3": [0.25, -0.25], "Ni4": [0.17, -0.17], "Ni5": [0.33, -0.33]}, "list_of_orders": [{"order": "the ground state's order (spins opposed in all of the Ni4–Ni4 pairs at 3.90 Å and none at 3.93 Å)", "energy_meV_per_magnetic_atom": -1.0}, {"order": "parallel spins", "energy_meV_per_magnetic_atom": 0}, {"order": "no moments", "energy_meV_per_magnetic_atom": 1.3}]}, "ground_state": {"method": "r²SCAN", "program": "dft", "energy_above_hull_meV_per_atom": 29}, "notes_on_the_results": {"notes": ["By their coarse meshes of k-points, the list's energies can be several meV off.", "The magnetic order is undecided, since the lowest states are too close to rank with confidence. One of them has a net moment of 1.1 μB per formula unit, and the values are for another. Spins are parallel out to 2.81 Å, and opposed in all of the Ni4–Ni4 pairs at 3.91 Å and in none of the Ni3–Ni3 pairs at 3.94 Å. DFT often gives a metal weak moments that the real one lacks, so this one's may not be real.", "This is the lowest state found from 45 collinear starts. The list's distances and energies, per magnetic atom, are from rougher runs with fewer k-points, on the structure relaxed from parallel spins. With the two compared states relaxed and with the full k-points, this state lies 0.7 meV per magnetic atom below parallel spins. The atoms that count as magnetic here are 3/4 of the Ni."]}}